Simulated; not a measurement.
{"formula": "SrLaTiO4", "space_group": "Aem2", "property": "band gap", "method": {"name": "HSE06, without phonons or spin–orbit coupling", "program": "dft", "known_error": "In our tests on seven magnetic oxides of Ti or V, HSE06's gap was 0.9 to 2.2 eV wider than the measured one."}, "notes": ["The least direct gap is taken within one spin.", "HSE06's band edges were sought on its k-mesh, at points where the ground state's bands lie at or near their edges, and where its own levels pointed to a narrower gap. So a place that symmetry doesn't fix is usually taken from those bands, and is only rough.", "HSE06 can hold up moments and open a false gap in a compound that is really a metal, as many with one d electron or a mixed valence are.", "Coordinates of k are in the reciprocal axes of the conventional cell.", "The remaining notes are on the crystal's structure and ground state.", "r²SCAN+U can choose the wrong magnetic order, or give one to a crystal that really has none.", "A U can give moments to a compound with one d electron that really has none, as it does the metal SrVO₃, and VO₂, whose ions really pair.", "With a U, an order of the d orbitals can distort a crystal far more than it really does."], "caution": "The crystal's structure or ground state is in some doubt; see the notes after the results.", "structure": {"cell": {"a": 5.548, "b": 5.655, "c": 12.525}, "sites": [["Sr", "4c", 0.2402, 0.25, 0], ["La", "4c", 0.2665, 0.25, 0.2854], ["Ti", "4c", 0.2514, 0.25, 0.64], ["O", "4a", 0, 0, 0.159], ["O", "4b", 0.5, 0, 0.1357], ["O", "4c", 0.225, 0.25, 0.4701], ["O", "4c", 0.2918, 0.25, 0.8093]], "relaxed_in": "r²SCAN+U (U = 1.4 eV on Ti)", "starting_structure": "a calculated one from the Alexandria database"}, "values": {"band_gap_eV": 1.45, "gap_type": "indirect", "valence_top_at": "near k = (0.27, 0.3, 0.02)", "conduction_bottom_at": "near k = (0.24, 0, 0)", "least_direct_gap_eV": 1.54, "least_direct_gap_at": "near k = (0.32, 0.02, 0)", "sizes_of_the_largest_moments_within_atomic_spheres_μB": {"Ti": 0.65}}, "ground_state": {"method": "r²SCAN+U", "program": "dft", "energy_above_hull_meV_per_atom": 18, "band_gap_eV": 0.66, "magnetic_order": "ferromagnetic", "kind_of_order_is_decided_in_this_method": false}, "notes_on_the_results": {"notes": ["Both edges belong to the majority spin.", "The remaining notes are on the crystal's structure and ground state.", "The crystal's relaxation began in space group I4mm with 7 atoms in the primitive cell, and didn't keep that symmetry.", "The lowest calculated mixture of competing phases rests on the fitted energy of Ti, with which that metal's compounds are usually off by 0.1 eV for each of its atoms, and seldom by over 0.3. Alloys and other metal-rich compounds of Ti are left out in r²SCAN+U, and one of them might lower the mixture.", "The magnetic order is undecided, since an order that lay near or below parallel spins in rougher runs has no final run on this structure."]}, "run_times": {"this_property": ["HSE06 single point with band energies (14 atoms, 36 k-points, bands at 8 k-points, spin-polarised): 62 s on 16 vCPUs (AMD EPYC)."]}}